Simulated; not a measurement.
{"material": "HfO2 with Sm on 6.25% of the cation sites and compensating vacancies on 1.56% of the O sites, stress-free", "wanted": "its permittivity, stiffness and piezoelectric constants", "series": ["HfO2 with 2 X on cation sites and 1 anion vacancy, in a cell of 32 formula units, stress-free: the element X changes", "Fluorite oxides with 2 Sm on cation sites and 1 anion vacancy, in a cell of 32 formula units, stress-free: the host changes", "HfO2 with 2n Sm on cation sites and n anion vacancies, in a cell of 32 formula units, stress-free: the number n changes"], "method": "Plane-wave PAW DFT in our DFT code, at 0 K, in a neutral periodic cell of 32 formula units, Hf30Sm2O63, with a smooth cutoff centred at 570 eV (510 in HSE06). Structures were searched with the learned potential PET-MAD, and relaxed on the forces of r²SCAN+rVV10. The cations are in one fixed quasi-random arrangement. Vacancies and guest anions are on the lowest sites that a search of each stress-free phase found. The search for the tetragonal phase leans against forms in which Hf and Zr lose their eighth bond, so such a form can lie lower. The cell's edges are relaxed and its angles held, but for the monoclinic one. The 4f shell of Sm is held in the core. Values in r²SCAN, PBEsol, LDA and HSE06 are each relaxed again in that functional, on its own lattice. Gaps are between the last filled and the first empty level on four k-points that include Γ, after a search for lower electronic states. Optical permittivities and Born charges are by perturbation theory, on k-points that our DFT code refines. The ions' harmonic response, the stiffness and the Berry phases are by finite differences on the k-point (¼, ¼, ¼), and in HSE06 on those four points.", "definitions": "Permittivities are relative and at fixed strain, stiffnesses are at fixed field, and piezoelectric constants are the proper ones. All are those of one domain, with no part from moving walls, hopping defects or a change of phase. Axes 1, 2 and 3 are x, y and z, which lie along or near each cell's a, b and c. In the polar phase a is the long axis, and c points along the polarisation as counted from the fluorite structure. The tetragonal phase has a cell like the fluorite's, and its fourfold axis is that of its largest shift, which is usually a. d33f is along c, with the plane across it clamped. A mean is a third of the trace. The effective polar frequency is that at which one vibration with all the Born charges' strength would give the ions' part of the permittivity. The shifts are means along axis 3, for a field or a strain along it, and linearity is tested only there. Coordinations are Hoppe's effective ones.", "known_errors": ["Mean errors of r²SCAN+rVV10 against measurements at room temperature, with marks that were set beforehand: monoclinic and polar fluorites' static permittivity, 17% on 4 values (mark 25%); bulk yttria-stabilised zirconia's static permittivity, 21% on 4 values (mark 20%) and 44% on 1 change with doping, which misses; doped tetragonal and cubic films' static permittivity, 41% on 6 values (mark 25%), which misses; yttria-stabilised zirconia's optical permittivity, 9% on 1 value (mark 10%).", "For HfO2 and its alloys alone, the sizes were off by these amounts: static permittivity −31 to +145% (8 values).", "For ZrO2 and its alloys alone, the sizes were off by these amounts: static permittivity −11 to +27% (6 values); optical permittivity +9% (1 value).", "Laboratories differ by up to about half on these permittivities. Stiffnesses, piezoelectric constants, strained films and uncompensated vacancies weren't checked against measurements.", "Against denser k-meshes, in one or two doped cells, the semilocal permittivities, stiffnesses and e33 moved by 0.2% at most, and the shears' e by under 2%, but the one k-point splits tetragonal HfO2's two equal principal values by up to 6%.", "In 16 polar cells VASP, along our DFT code's patterns of shifts, differed on average by 2.9% in the ions' part of ε33, 3.7% in e33 and 0.6% in C33.", "In 3 doped hafnias, the standard deviation between two or three quasi-random arrangements was 0 to 2% in the monoclinic phase's mean static permittivity, 1 to 5% in the polar one's, 18 to 39% in the tetragonal one's and 7 to 43% in e33.", "In 5 doped zirconias, the standard deviation between two or three quasi-random arrangements was 0 to 1% in the monoclinic phase's mean static permittivity, 1 to 10% in the polar one's, 2 to 7% in the tetragonal one's and 3 to 32% in e33."], "doubts": ["Some of these results are doubtful; see the notes after them."], "phases": {"polar orthorhombic (Pca2₁)": {"mean_static_permittivity": {"r²SCAN+rVV10": 21.4, "r²SCAN": 22.1, "PBEsol": 22.7, "LDA": 21.5, "HSE06": 21.3}, "static_permittivity_11_22_33": {"r²SCAN+rVV10": [19.0, 22.7, 22.6], "r²SCAN": [19.5, 23.6, 23.3], "PBEsol": [20.1, 24.5, 23.5], "LDA": [19.1, 23.2, 22.2], "HSE06": [18.8, 22.5, 22.7]}, "mean_optical_permittivity": {"r²SCAN+rVV10": 4.7, "r²SCAN": 4.67, "PBEsol": 5.09, "LDA": 5.12, "HSE06": 4.38}, "e33_C_per_m2": {"r²SCAN+rVV10": -1.47, "r²SCAN": -1.34, "PBEsol": -1.38, "LDA": -1.53, "HSE06": -1.32}, "e31_C_per_m2": {"r²SCAN+rVV10": -1.48, "r²SCAN": -1.74, "PBEsol": -1.41, "LDA": -1.13, "HSE06": -1.76}, "e32_C_per_m2": {"r²SCAN+rVV10": -1.49, "r²SCAN": -1.48, "PBEsol": -1.42, "LDA": -1.39, "HSE06": -1.42}, "e15_C_per_m2": {"r²SCAN+rVV10": -0.22, "r²SCAN": -0.3, "PBEsol": -0.22, "LDA": -0.13, "HSE06": -0.31}, "e24_C_per_m2": {"r²SCAN+rVV10": 0.6, "r²SCAN": 0.58, "PBEsol": 0.64, "LDA": 0.68, "HSE06": 0.5}, "d33_pm_per_V": {"r²SCAN+rVV10": -2.5, "r²SCAN": -1.9, "PBEsol": -2.4, "LDA": -3.0, "HSE06": -1.8}, "d31_pm_per_V": {"r²SCAN+rVV10": -2.3, "r²SCAN": -3.5, "PBEsol": -2.3, "LDA": -0.9, "HSE06": -3.9}, "d32_pm_per_V": {"r²SCAN+rVV10": -2.2, "r²SCAN": -2.0, "PBEsol": -2.1, "LDA": -2.1, "HSE06": -1.7}, "d15_pm_per_V": {"r²SCAN+rVV10": -2.6, "r²SCAN": -3.8, "PBEsol": -2.8, "LDA": -1.5, "HSE06": -4.1}, "d24_pm_per_V": {"r²SCAN+rVV10": 6.5, "r²SCAN": 6.5, "PBEsol": 7.6, "LDA": 7.6, "HSE06": 5.4}, "d33f_pm_per_V": {"r²SCAN+rVV10": -3.89, "r²SCAN": -3.51, "PBEsol": -3.79, "LDA": -4.06, "HSE06": -3.41}, "C11_C22_C33_GPa": {"r²SCAN+rVV10": [380, 389, 383], "r²SCAN": [357, 388, 386], "PBEsol": [364, 373, 368], "LDA": [400, 392, 381], "HSE06": [349, 395, 392]}, "C23_C13_C12_GPa": {"r²SCAN+rVV10": [127, 116, 149], "r²SCAN": [126, 107, 138], "PBEsol": [125, 115, 145], "LDA": [133, 131, 164], "HSE06": [127, 103, 136]}, "C44_C55_C66_GPa": {"r²SCAN+rVV10": [92, 86, 123], "r²SCAN": [90, 79, 118], "PBEsol": [85, 79, 116], "LDA": [90, 88, 125], "HSE06": [92, 77, 117]}, "Hill_bulk_and_shear_moduli_GPa": {"r²SCAN+rVV10": [215, 109], "r²SCAN": [208, 106], "PBEsol": [208, 102], "LDA": [225, 109], "HSE06": [207, 106]}, "gap_eV": {"r²SCAN+rVV10": 3.82, "r²SCAN": 3.89, "PBEsol": 3.4, "LDA": 3.35, "HSE06": 4.98}, "lattice_constants_A": {"r²SCAN+rVV10": [5.255, 5.039, 5.079], "r²SCAN": [5.271, 5.052, 5.095], "PBEsol": [5.25, 5.038, 5.077], "LDA": [5.203, 4.998, 5.032], "HSE06": [5.269, 5.056, 5.097]}, "what_explains_them_in_r²SCAN+rVV10": {"volume_per_cation_site_A3": 33.62, "density_g_per_cm3": 10.286, "by_element": {"Sm": {"coordination": 6.4, "bond_A": 2.316, "bader_charge_e": 2.19, "mean_born_charge_e": 4.09, "shift_against_O_pm_per_MV_per_cm": 0.98, "shift_against_O_pm_per_percent_of_strain": -2.06}, "Hf": {"coordination": 6.7, "bond_A": 2.129, "bader_charge_e": 2.73, "mean_born_charge_e": 5.18, "shift_against_O_pm_per_MV_per_cm": 0.74, "shift_against_O_pm_per_percent_of_strain": -1.03}, "O": {"coordination": 3.4, "bond_A": 2.134, "bader_charge_e": -1.37, "mean_born_charge_e": -2.59}}, "largest_shear_stress_that_the_held_shape_leaves_GPa": 0.5, "anions'_mean_polar_shift_A": 0.275, "vacancies'_and_guest_anions'_sites": [{"what": "anion vacancy", "bonded_sites": ["Hf", "Hf", "Sm"], "nearest_dopant_A": 2.0}], "effective_polar_frequency_per_cm": 301, "ions'_part_of_the_permittivity_33": {"linear": 17.9, "between fields of ±1 MV/cm": 18.0}, "with_the_ions_clamped": {"e33_C_per_m2": 0.58, "C33_GPa": 440}, "ions'_part_of_e33_C_per_m2": {"linear": -2.05, "between strains of ±0.5%": -2.05}}}, "tetragonal (P4₂/nmc)": {"mean_static_permittivity": {"r²SCAN+rVV10": 34.8, "r²SCAN": 35.4, "PBEsol": 35.9, "LDA": 38.4, "HSE06": 33.8}, "static_permittivity's_principal_values": {"r²SCAN+rVV10": [24.7, 35.4, 44.3], "r²SCAN": [23.9, 37.1, 45.2], "PBEsol": [22.7, 38.1, 46.8], "LDA": [22.9, 42.8, 49.5], "HSE06": [23.5, 36.3, 41.6]}, "mean_optical_permittivity": {"r²SCAN+rVV10": 4.73, "r²SCAN": 4.7, "PBEsol": 5.11, "LDA": 5.15, "HSE06": 4.42}, "Hill_bulk_and_shear_moduli_GPa": {"r²SCAN+rVV10": [186, 59]}, "gap_eV": {"r²SCAN+rVV10": 4.93, "r²SCAN": 4.93, "PBEsol": 4.3, "LDA": 4.28, "HSE06": 6.12}, "lattice_constants_A": {"r²SCAN+rVV10": [5.139, 5.079, 5.108], "r²SCAN": [5.166, 5.094, 5.119], "PBEsol": [5.084, 5.095, 5.158], "LDA": [5.052, 5.043, 5.093], "HSE06": [5.157, 5.092, 5.116]}, "share_of_Hf_and_Zr_with_eight_bonds_of_those_that_vacancies_allow": {"r²SCAN+rVV10": 0.65, "r²SCAN": 0.46, "PBEsol": 0.46, "LDA": 0.65, "HSE06": 0.61}, "what_explains_them_in_r²SCAN+rVV10": {"volume_per_cation_site_A3": 33.34, "density_g_per_cm3": 10.372, "by_element": {"Sm": {"coordination": 7.8, "bond_A": 2.371, "bader_charge_e": 2.22, "mean_born_charge_e": 4.07, "shift_against_O_pm_per_MV_per_cm": 0.98}, "Hf": {"coordination": 6.7, "bond_A": 2.139, "bader_charge_e": 2.74, "mean_born_charge_e": 5.24, "shift_against_O_pm_per_MV_per_cm": 1.31}, "O": {"coordination": 3.4, "bond_A": 2.15, "bader_charge_e": -1.37, "mean_born_charge_e": -2.62}}, "largest_shear_stress_that_the_held_shape_leaves_GPa": 0.4, "anions'_mean_tetragonal_shift_along_a_b_c_A": [0.19, 0.02, 0.13], "vacancies'_and_guest_anions'_sites": [{"what": "anion vacancy", "bonded_sites": ["Hf", "Hf", "Hf", "Hf"], "nearest_dopant_A": 4.1}], "effective_polar_frequency_per_cm": 225, "ions'_part_of_the_permittivity_33": {"linear": 30.9, "between fields of ±1 MV/cm": 32.0}}}, "monoclinic (P2₁/c)": {"mean_static_permittivity": {"r²SCAN+rVV10": 17.3, "r²SCAN": 17.7, "PBEsol": 18.2, "LDA": 17.3, "HSE06": 17.0}, "static_permittivity's_principal_values": {"r²SCAN+rVV10": [14.5, 17.8, 19.4], "r²SCAN": [15.0, 18.2, 19.9], "PBEsol": [15.3, 18.6, 20.5], "LDA": [14.5, 17.8, 19.6], "HSE06": [14.7, 17.4, 19.0]}, "mean_optical_permittivity": {"r²SCAN+rVV10": 4.52, "r²SCAN": 4.49, "PBEsol": 4.88, "LDA": 4.91, "HSE06": 4.21}, "Hill_bulk_and_shear_moduli_GPa": {"r²SCAN+rVV10": [196, 94]}, "gap_eV": {"r²SCAN+rVV10": 4.36, "r²SCAN": 4.42, "PBEsol": 3.89, "LDA": 3.83, "HSE06": 5.54}, "lattice_constants_A": {"r²SCAN+rVV10": [5.304, 5.14, 5.194], "r²SCAN": [5.332, 5.16, 5.196], "PBEsol": [5.307, 5.142, 5.19], "LDA": [5.252, 5.095, 5.154], "HSE06": [5.335, 5.17, 5.191]}, "what_explains_them_in_r²SCAN+rVV10": {"angles_deg": [90.0, 90.0, 99.2], "volume_per_cation_site_A3": 34.94, "density_g_per_cm3": 9.895, "by_element": {"Sm": {"coordination": 6.8, "bond_A": 2.31, "bader_charge_e": 2.2, "mean_born_charge_e": 3.99, "shift_against_O_pm_per_MV_per_cm": 0.52}, "Hf": {"coordination": 6.6, "bond_A": 2.124, "bader_charge_e": 2.72, "mean_born_charge_e": 5.11, "shift_against_O_pm_per_MV_per_cm": 0.51}, "O": {"coordination": 3.4, "bond_A": 2.131, "bader_charge_e": -1.36, "mean_born_charge_e": -2.56}}, "largest_shear_stress_that_the_held_shape_leaves_GPa": 0.5, "vacancies'_and_guest_anions'_sites": [{"what": "anion vacancy", "bonded_sites": ["Hf", "Hf", "Hf"], "nearest_dopant_A": 3.6}], "effective_polar_frequency_per_cm": 339, "ions'_part_of_the_permittivity_33": {"linear": 13.2, "between fields of ±1 MV/cm": 13.2}}}}, "changes": {"from": "HfO2, stress-free", "the polar phase's mean static permittivity": {"r²SCAN+rVV10": 0.5, "r²SCAN": 0.5, "PBEsol": 0.4, "LDA": 0.4, "HSE06": 0.5, "methods_agree_on_the_sign": "yes"}, "the polar phase's e33, in C/m²": {"r²SCAN+rVV10": -0.07, "r²SCAN": -0.07, "PBEsol": -0.04, "LDA": -0.06, "HSE06": -0.02, "methods_agree_on_the_sign": "yes"}, "the polar phase's d33 with its plane clamped, in pm/V": {"r²SCAN+rVV10": -0.47, "r²SCAN": -0.41, "PBEsol": -0.37, "LDA": -0.42, "HSE06": -0.3, "methods_agree_on_the_sign": "yes"}, "the tetragonal phase's mean static permittivity": {"r²SCAN+rVV10": -44.8, "r²SCAN": -86.7, "PBEsol": -49.5, "LDA": -17.8, "HSE06": -47.5, "methods_agree_on_the_sign": "yes"}, "the monoclinic phase's mean static permittivity": {"r²SCAN+rVV10": 0.0, "r²SCAN": 0.1, "PBEsol": 0.0, "LDA": -0.2, "HSE06": 0.0, "methods_agree_on_the_sign": "too close to tell"}}, "r²SCAN+rVV10_structure_of_the_polar_phase": {"cell_A": [[10.509, 0.0, 0.0], [0.0, 10.077, 0.0], [0.0, 0.0, 10.158]], "fractional_positions": {"Sm": "0.9902 0.9970 0.9964; 0.7599 0.4968 0.7473", "Hf": "0.9844 0.9908 0.5009; 0.0197 0.7541 0.7471; 0.0195 0.7574 0.2489; 0.9857 0.4895 0.9998; 0.9842 0.4901 0.4972; 0.0146 0.2593 0.7494; 0.0176 0.2620 0.2526; 0.7652 0.9858 0.7447; 0.7677 0.9951 0.2546; 0.7391 0.7682 0.0184; 0.7357 0.7607 0.4954; 0.7669 0.4907 0.2495; 0.7330 0.2575 0.0017; 0.7338 0.2556 0.4986; 0.4835 0.9915 0.9980; 0.4822 0.9934 0.4969; 0.4981 0.7638 0.7413; 0.5149 0.7585 0.2483; 0.4856 0.4891 0.0046; 0.4866 0.4872 0.5039; 0.5153 0.2533 0.7512; 0.5165 0.2585 0.2506; 0.2604 0.9919 0.7501; 0.2668 0.9918 0.2487; 0.2357 0.7549 0.9991; 0.2327 0.7576 0.4972; 0.2683 0.4866 0.7502; 0.2690 0.4913 0.2532; 0.2335 0.2624 0.0046; 0.2337 0.2572 0.5001", "O": "0.8547 0.8408 0.8690; 0.8836 0.8502 0.6236; 0.8692 0.8562 0.3768; 0.8769 0.8489 0.1341; 0.9434 0.5895 0.8208; 0.8240 0.5936 0.5502; 0.9372 0.5863 0.3099; 0.8109 0.5860 0.0542; 0.8733 0.3418 0.8797; 0.8840 0.3527 0.6216; 0.8659 0.3557 0.3752; 0.8835 0.3595 0.1281; 0.9289 0.0850 0.7936; 0.8108 0.0817 0.5607; 0.9351 0.0915 0.3203; 0.8079 0.0949 0.0806; 0.6141 0.8605 0.8746; 0.6277 0.8899 0.6246; 0.6148 0.8926 0.3755; 0.6315 0.9016 0.1275; 0.5845 0.6455 0.5947; 0.6856 0.6632 0.3157; 0.5718 0.6581 0.0708; 0.6107 0.3840 0.8801; 0.6264 0.3800 0.6199; 0.6188 0.3969 0.3741; 0.6334 0.3934 0.1270; 0.6779 0.1459 0.8275; 0.5668 0.1528 0.5727; 0.6802 0.1604 0.3223; 0.5606 0.1608 0.0711; 0.3630 0.8561 0.8721; 0.3785 0.8574 0.6194; 0.3654 0.8549 0.3715; 0.3880 0.8555 0.1211; 0.4519 0.5895 0.8249; 0.3270 0.5953 0.5765; 0.4366 0.5922 0.3268; 0.3216 0.5908 0.0744; 0.3664 0.3555 0.8759; 0.3832 0.3532 0.6263; 0.3695 0.3560 0.3781; 0.3825 0.3547 0.1281; 0.4316 0.0844 0.8178; 0.3155 0.0906 0.5712; 0.4335 0.0904 0.3204; 0.3163 0.0877 0.0677; 0.1228 0.8817 0.8658; 0.1331 0.8944 0.6206; 0.1165 0.8946 0.3744; 0.1432 0.8850 0.1292; 0.1925 0.6539 0.8190; 0.0720 0.6565 0.5689; 0.1847 0.6580 0.3218; 0.0656 0.6615 0.0667; 0.1197 0.3931 0.8766; 0.1354 0.3941 0.6271; 0.1198 0.3950 0.3767; 0.1358 0.4050 0.1279; 0.1764 0.1536 0.8291; 0.0667 0.1613 0.5673; 0.1859 0.1603 0.3213; 0.0724 0.1769 0.0802"}}, "notes_on_the_results": {"doubts": ["In every method the tetragonal cell has distorted with the cell's own period, and only 46 to 65% of the Hf and Zr that could have eight bonds keep them. That can halve its permittivity."]}, "run_times": ["one phase's search with PET-MAD, and its r²SCAN+rVV10 relaxations in our DFT code, 6 runs (95 atoms): 1,217 to 4,911 s each on 4 vCPUs (AMD EPYC).", "r²SCAN+rVV10 relaxations and responses to fields and strains, for 3 phases, in our DFT code (95 atoms): 5,602 s on 8 vCPUs (AMD EPYC).", "the phases relaxed again in r²SCAN, in our DFT code, with steps from PET-MAD (95 atoms): 475 s on 4 vCPUs (AMD EPYC).", "r²SCAN relaxations and responses to fields and strains, for 3 phases, in our DFT code (95 atoms): 2,950 s on 8 vCPUs (AMD EPYC).", "the phases relaxed again in PBEsol, in our DFT code, with steps from PET-MAD (95 atoms): 447 s on 4 vCPUs (AMD EPYC).", "PBEsol relaxations and responses to fields and strains, for 3 phases, in our DFT code (95 atoms): 2,484 s on 8 vCPUs (AMD EPYC).", "the phases relaxed again in LDA, in our DFT code, with steps from PET-MAD (95 atoms): 320 s on 4 vCPUs (AMD EPYC).", "LDA relaxations and responses to fields and strains, for 3 phases, in our DFT code (95 atoms): 1,860 s on 8 vCPUs (AMD EPYC).", "HSE06 relaxations and responses to fields and strains, for 3 phases, in our DFT code (95 atoms): 524 s on one H200."]}